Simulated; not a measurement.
{"fragment": "CH3", "formula": "CH3", "face": "Mo(110)", "about": "Part of a network of reactions for the thermal atomic layer deposition of Mo on itself. The slab was cut from the crystal at rev-vdW-DF2's lattice (a = 3.149 Å), and is 6.7 Å thick, with its lowest 50% of atoms held. In rev-vdW-DF2's tests of this slab with Cl, CO and an adatom, a finer k-mesh than the energies' moved an energy of adsorption by up to 0.03 eV (1.5%), a wider cell (where the site was the same) by 0.02 eV (0.8%), and more held layers by 0.02 eV (0.9%), where the percentages are of those energies' mean size. ", "method": "Plane-wave PAW DFT. rev-vdW-DF2 made the structures and vibrations, from starts that learned potentials proposed, and r²SCAN+rVV10, optB88-vdW and RPBE are single points on those structures. optB88-vdW is close kin to rev-vdW-DF2, so their agreement shows little, and RPBE has no dispersion, so it binds large fragments too weakly. A star marks what is adsorbed. Each fragment is alone in its cell on a clean face, where a film that grows is crowded and rough. Energies are electronic, with no zero-point energy unless they say so. The slab is Mo64, with its lowest 32 atoms held, in a cell of 1.12 nm² by 22.5 Å, with a dipole correction. Its k-mesh is 2×2 shifted for structures and 3×3 for energies, which are extrapolated from a Gaussian smearing of 0.2 eV. Each energy had a search for lower electronic states. rev-vdW-DF2's also tested for a magnet, and the other methods have spin only where it found one. Free molecules and solids were relaxed in rev-vdW-DF2 too, in cells and meshes of their own, and each method has one cutoff for them and the slab. Atoms count as bonded within 1.22 times the sum of their covalent radii plus 0.1 Å, and hollows of different stacking aren't told apart. Wavenumbers are with the slab held still, so by the reduced mass the stretch of a bond to one of its atoms is too low, by up to about half where that atom is much the lighter.", "search": "The learned potential PET-MAD relaxed 32 starts, which were made by docking it at random sites. It then tried 16 changes to the lowest. Another learned potential relaxed 96 more starts. DFT relaxed 1 of the proposed structures.", "known_errors": ["Against 9 binding energies of H, O and small molecules on Ru, Rh and Ir, derived from measurements, the mean absolute error was 0.33 eV (29% of the mean size) in rev-vdW-DF2, 0.49 (43%) in r²SCAN+rVV10, 0.33 (29%) in optB88-vdW and 0.29 (25%) in RPBE. In rev-vdW-DF2, all of them were too strong. RPBE's error is mostly that of NH₃ and two alkanes, which it binds too weakly or not at all. In rev-vdW-DF2, 7 differences between them of over 0.2 eV (0.61 on average) were 25% off, and 100% had the right sign. So rev-vdW-DF2 missed our pass mark (0.2 eV and 25%, with differences under 50% off and 85% right in sign). Trends between faces are barely tested. No measured case had a halogen, a precursor or a large ligand, or was on Mo or a compound.", "A random 75 early fragments were searched again, about three times as hard and from another seed. In rev-vdW-DF2 that found a state over 0.1 eV lower (3% of a mean formation energy) in 6 of them, by at most 0.8 eV. The larger ones among them had had about 50 to 65 starts on PET-MAD, where later ones have 112."], "adsorption_energy_eV": {"reaction": "CH3(g) → CH3*", "unpaired_electrons_in_the_gas": 1, "rev-vdW-DF2": -2.68, "r²SCAN+rVV10": -2.65, "optB88-vdW": -2.58, "RPBE": -2.04, "range": "0.64 eV, 26% of their mean size (0.10 eV without RPBE)", "signs": "agree"}, "formation_energy_eV": {"reaction": "CH4(g) → CH3* + 0.5 H2(g)", "rev-vdW-DF2": -0.22, "r²SCAN+rVV10": -0.3, "optB88-vdW": -0.16, "RPBE": 0.33, "range": "0.63 eV, 250% of their mean size (0.14 eV without RPBE)", "signs": "differ, but only by RPBE's"}, "desorption": {"about": "Whole, by detailed balance with an ideal gas, assuming that every collision sticks with no barrier, on 15 sites a nm². It may react sooner. The adsorbate's atoms vibrate harmonically on a rigid slab, with imaginary modes and those under 50 cm⁻¹ raised to that, which understates the entropy of what is loosely bound.", "°C": [200, 300, 400], "rev-vdW-DF2_zero_point_change_on_adsorbing_eV": 0.1, "free_energy_of_adsorption_at_10_Pa_eV": {"rev-vdW-DF2": [-1.45, -1.2, -0.96], "r²SCAN+rVV10": [-1.42, -1.17, -0.92], "optB88-vdW": [-1.34, -1.09, -0.85], "RPBE": [-0.81, -0.56, -0.31]}, "log10_rate_constant_per_s": {"rev-vdW-DF2": [-11.1, -6.3, -2.9], "r²SCAN+rVV10": [-10.8, -6.0, -2.7], "optB88-vdW": [-10.0, -5.3, -2.1], "RPBE": [-4.3, -0.7, 1.9], "range": [6.8, 5.6, 4.8], "range_without_RPBE": [1.1, 1.0, 0.8]}}, "in_rev-vdW-DF2": {"bonded": "C to 3 Mo", "bonds_to_the_slab_Å": {"C1–Mo(s)": [2.28, 2.43, 2.43]}, "own_bonds_Å": {"C1–H2": 1.13, "C1–H3": 1.12, "C1–H4": 1.13}, "bader_charge_e": -0.51, "bader_charges_e": {"C1": -0.54, "H2": -0.01, "H3": 0.04, "H4": -0.01}, "work_function_eV": {"clean": 4.84, "with_it": 4.57}, "d_band_centre_of_the_bonded_atoms_when_clean_eV": -0.21, "largest_move_of_a_slab_atom_Å": 0.08, "wavenumbers_cm-1": "233 252 374 442 449 583 1225 1260 1308 2646 2670 2803", "structure_Å": "C1 0.00 0.00 1.74; H2 0.98 0.40 2.13; H3 -0.78 0.55 2.32; H4 -0.05 -1.06 2.13; Mo(s) -0.25 -1.72 0.04; Mo(s) -1.23 0.87 0.03; Mo(s) 1.53 0.80 0.04"}, "run_times": ["a search for a fragment's poses with the learned potential PET-MAD (68 atoms): 51 s on 16 vCPUs (AMD EPYC).", "relaxations with a learned potential, and not DFT (68 atoms): 28 s on one shared H100.", "rev-vdW-DF2 relaxation of a slab, 2 runs (64 to 68 atoms): 29 to 41 s each on 16 vCPUs (AMD EPYC).", "rev-vdW-DF2 single point on a slab, with a search for lower electronic states, 3 runs (64 to 68 atoms): 19 to 271 s each on 16 vCPUs (AMD EPYC).", "r²SCAN+rVV10 single point on a slab, with a search for lower electronic states, 2 runs (64 to 68 atoms): 123 to 149 s each on 16 vCPUs (AMD EPYC).", "optB88-vdW single point on a slab, with a search for lower electronic states, 2 runs (64 to 68 atoms): 37 to 50 s each on 16 vCPUs (AMD EPYC).", "RPBE single point on a slab, with a search for lower electronic states, 2 runs (64 to 68 atoms): 32 to 34 s each on 16 vCPUs (AMD EPYC).", "rev-vdW-DF2 force constants of an adsorbate by finite differences in the DFT code (68 atoms): 266 s on 16 vCPUs (AMD EPYC)."]}